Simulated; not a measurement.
{"formula": "In3SnBi4", "space_group": "C2/m", "property": "Mössbauer parameters", "of": {"nucleus": "119Sn"}, "method": {"name": "r²SCAN+rVV10", "program": "dft", "known_error": "In our tests its isomer shifts missed 27 measured ones by 0.12 mm/s on average, and its splittings were typically a quarter off, and too large for tin(II)."}, "notes": ["The parameters are for atoms at rest. Velocities are for the γ ray of 23.87 keV. The splitting has the sign of eQVzz, for the excited level's tabulated quadrupole moment Q of −132 mb (Stone, IAEA, INDC(NDS)-0833, 2021).", "The isomer shift is against CaSnO₃ or SnO₂, from the density at the nucleus by a straight line that is fitted to the measured shifts of 27 sites. How well it ranks similar crystals hasn't been tested.", "Spin–orbit coupling is left out, which can move the gradients at and beside In, Sn and Bi. In our tests it moved some heavy elements' by next to nothing, and Bi's in Bi₂Se₃ by over half."], "caution": "The crystal's structure or ground state is in some doubt; see the notes after the results.", "values": {"sites": {"Sn": {"isomer_shift_mm_per_s": 2.75, "quadrupole_splitting_mm_per_s": 0.31, "Vzz_1e21_V_per_m2": -3.68, "asymmetry": 0.36, "Vzz_axis": "at 66° to its shortest bond (to In)"}}}, "structure": {"cell": {"a": 23.771, "b": 4.503, "c": 4.556, "beta": 99.31}, "sites": [["In", "2a", 0, 0, 0], ["In", "4i", 0.2494, 0, 0.2686], ["Sn", "2d", 0, 0.5, 0.5], ["Bi", "4i", 0.1004, 0, 0.6103], ["Bi", "4i", 0.345, 0, 0.8873]], "relaxed_in": "r²SCAN+rVV10", "starting_structure": "a calculated one from the Alexandria database"}, "ground_state": {"method": "r²SCAN+rVV10", "program": "dft", "energy_above_hull_meV_per_atom": 119, "magnetic_order": "none"}, "notes_on_the_results": {"notes": ["At Sn, a coarser mesh of k-points changes the quadrupole splitting by 0.02 mm/s.", "By Löwdin's projections, Sn's valence shell holds 1.60 s and 2.36 p electrons, of which the p orbital along the axis of Vzz holds 0.82 electrons, and the two across it 0.77 each on average. These counts move charge from anions to cations, so they compare only between sites with like neighbours, and to about 0.03 electron. In our tests an imbalance of under 0.2 electron followed the gradient poorly. In a few test crystals an s electron was worth about +3.6 mm/s of shift, and a p electron −0.4.", "The remaining notes are on the crystal's structure and ground state.", "The crystal's relaxation moved far from the starting structure."]}, "run_times": {"this_property": ["r²SCAN+rVV10 single point with electric field gradients, 2 runs (8 atoms): 9 s (800 k-points) and 55 s (1,944 k-points) on 16 vCPUs.", "r²SCAN+rVV10 single point (8 atoms, 432 k-points): 10 s on 16 vCPUs (AMD EPYC).", "Together these used 20 vCPU-minutes."]}}